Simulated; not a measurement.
{"formula": "Nb4MoFe", "space_group": "P4/mmm", "property": "magnetocrystalline anisotropy and orbital moments", "method": {"name": "r²SCAN with spin–orbit coupling, in the projected form, by second variation, summed by tetrahedra", "program": "dft", "known_error": "On 20 ferromagnetic metals in our tests, given their measured structures and orders, it had the measured easy direction for 16 and the anisotropy constant within a factor of two for 10, but another order can reverse its sign. r²SCAN has no unique form for spins that can tilt. On 60 random magnets with small cells, in the DFT code but with smearing, older PAW data and coarser k-meshes, the spin–orbit part in its multicollinear form, which we trust less, differed from the projected form's by a median of 21%, and had the other sign for 6. In the projected form, second variation came within 10% of self-consistent runs for 56 of the 58 of those that had both."}, "notes": ["The anisotropy is for 0 K, and includes the dipolar energy. We haven't tested the orbital moments against measurements.", "An element's sites are numbered as they come in the structure.", "The remaining notes are on the crystal's structure and ground state.", "r²SCAN puts the magnetic metals Cr, Fe and Co too low in energy beside many of their compounds, so one that has been made can seem unstable, most of all where that element is among its competing phases.", "r²SCAN can give a metal moments that are too large, or that the real one lacks, and can choose the wrong order."], "values": {"anisotropy_constant_MJ_per_m3": 0.19, "anisotropy_energy_meV_per_magnetic_atom": 0.12, "easy_axis": "c", "direction_is_clear_of_the_k_point_error": true, "orbital_moments_μB": {"spins along c": {"Nb1": -0.012, "Nb2": -0.006, "Fe": 0.041}, "spins along a": {"Nb1": -0.017, "Nb2": -0.003, "Fe": 0.044}}}, "structure": {"cell": {"a": 3.203, "c": 9.666}, "sites": [["Nb", "2g", 0, 0, 0.3452], ["Nb", "2h", 0.5, 0.5, 0.1645], ["Mo", "1a", 0, 0, 0], ["Fe", "1d", 0.5, 0.5, 0.5]], "relaxed_in": "r²SCAN", "starting_structure": "a guess, made by putting other elements into a known structure and scaling its cell"}, "ground_state": {"method": "r²SCAN", "program": "dft", "energy_above_hull_meV_per_atom": 39, "magnetic_order": "antiferromagnetic"}, "notes_on_the_results": {"notes": ["In the calculated order, spins are parallel out to 9.61 Å, and opposed in all of the Fe–Fe pairs at 9.67 Å and in none at 10.13 Å. The real crystal's pattern can be another.", "Spin–orbit coupling is added to the collinear state by second variation. In r²SCAN the spin moments within atomic spheres are Nb1 ±0.37, Fe ±2.00 μB. The magnetic atoms are taken to be those of Fe.", "The easy axis is c. Spins at right angles to it, along a, cost 0.119 meV per magnetic atom more, so K = 0.192 MJ/m³, to within about 0.017 from the k-points and how they are summed.", "In meV per magnetic atom, the energy along a less that along c is made of +0.114 from spin–orbit coupling in second variation with smearing, +0.022 from removing the smearing and −0.017 from the dipolar fields between the atoms (without a sample's shape). Half the change in each element's spin–orbit energy is Nb +0.144, Mo +0.023, Fe −0.061. That splits what two elements cause together equally between them, and would add up to the first part if second order were exact.", "Orbital moments are means over a site's atoms, projected on orthogonalised (Löwdin) atomic orbitals, in second variation, and positive where parallel to the atom's spin.", "The dipolar part is summed over the spin density of the run without spin–orbit coupling. It leaves out each atom's field on itself, taking an atom to be all the points that lie nearest to it. With touching spheres as the atoms, it would be −0.015 meV per magnetic atom, in place of −0.017.", "In its projected form, r²SCAN sees the spin density only along the direction that is being tested, so a tilt of the spins away from that direction has no exchange field.", "The finest k-mesh has 1,568 points. The directions' energies are summed on it by tetrahedra, which have no smearing but converge more slowly with the k-mesh. The density, the spin and orbital moments and the elements' shares have a Gaussian smearing of 0.1 eV. The PAW data and the cutoff, of 561 eV, are the defaults of the DFT code."]}, "run_times": {"this_property": ["r²SCAN single point (12 atoms, 196 k-points, spin-polarised): 38 s on 4 vCPUs (Intel Xeon).", "NumPy and SciPy, dipolar sum over the spin density: 8 s on 4 vCPUs (Intel Xeon).", "r²SCAN single point with force-theorem magnetic anisotropy, continued from the converged state, 2 runs (12 atoms, 196 k-points, spin-polarised): 2.0 min and 5.0 min (1,568-point k-mesh for the non-self-consistent bands) on 4 vCPUs (Intel Xeon).", "Together these used 31 vCPU-minutes."]}}